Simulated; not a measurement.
{"material": "amorphous SiO₂/largely crystalline HfO₂ with an oxide layer of 75% Ti and 25% Te", "family": "dipole layers between amorphous silica and largely crystalline hafnia", "design": {"dopant": "Ti", "codopant": "Te", "share": 25}, "added_cations_1e14_per_cm2": {"Te": 1.81, "Ti": 5.44}, "method": "Learned potentials made this structure. NEP89 quenched the two films, and PET-MAD relaxed them, and then, with every mass set to 25 u, melted the middle of the stack at 5000 K, held it at 3200 K for 4.5 ps, cooled it to 1400 K in 9 ps and then to 100 K, and relaxed it. r²SCAN at 500 eV (PAW, Γ point, dipole correction) then relaxed it for up to 12 steps, towards 0.12 eV/Å. Atoms tagged 0 stayed where the potentials put them, and those tagged 2 moved as one body. The undoped stacks' and crystalline oxides' values were calculated beforehand in the DFT code, with the same PAW files. A threshold shift is the vacuum step of a blank, which is the same stack with a layer of HfO₂, less this stack's.", "check_against_measurements": "This method missed its check: for six elements, differences between mean shifts were 0.32 V off, where 0.25 was allowed and predicting no change gives 0.44. That supports a large change's direction, and not its size. The other quantities are unchecked. No measured shift was compared for Te. Measured with Ti alone, in other stacks: about +0.25 V for 1 nm of its oxide (Maeng et al., Applied Physics Letters 96, 082905, 2010).", "limits": "There is no silicon channel, gate metal or fixed charge, and the layer was put at the interface by hand. The potentials have no explicit long-range electrostatics. PET-MAD's energies favour large dipoles more than r²SCAN's do, so it probably exaggerates differences between layers. The slab's free faces can set its gap. The melt's height is fixed by an assumed volume for each oxide, which the added thickness mostly repeats.", "note": "This is one small glass. Its step scatters from glass to glass by 0.6 to 1.2 V, depending on the layer, so only the mean of many is a prediction. A state's shares are as the DFT code divides it among the atoms, and another division would give other shares.", "zero_of_the_shifts": "The blank only adds HfO₂ to HfO₂, which should shift nothing, yet its vacuum step lies 0.26 ± 0.05 V from that of the stack with no layer, for an unknown cause. So the zero of these shifts is unsure by about that much, and those from the blank were mostly more negative than the measured ones.", "threshold_shift_of_all_cells_V": {"mean": -0.373, "standard_error": 0.063, "cells": 126, "mean_from_the_stack_with_no_layer": -0.104}, "r2SCAN": {"vacuum_step_hafnia_less_silica_eV": -1.605, "slab_gap_eV": 3.211, "highest_filled_state_shares": {"O": 0.82, "Si": 0.03, "Hf": 0.01, "Ti": 0.0, "Te": 0.14}, "lowest_empty_state_shares": {"O": 0.19, "Si": 0.01, "Hf": 0.03, "Ti": 0.77, "Te": 0.0}, "threshold_shift_V": -0.091, "largest_force_left_eV_per_angstrom": 0.063, "dopants": {"Te": {"effective_coordination_number": 3.02, "oxygen_bond_angstrom": 1.908, "share_of_its_oxygens_on_Si": 0.17, "share_of_its_oxygens_on_Hf": 0.83}, "Ti": {"effective_coordination_number": 4.33, "oxygen_bond_angstrom": 1.867, "share_of_its_oxygens_on_Si": 0.29, "share_of_its_oxygens_on_Hf": 0.67}}, "Si_O_Si_bridges": 43, "oxygens_on_one_Si": 10, "O_O_bonds": 0}, "structure_from_the_learned_potentials": {"cell_angstrom": [10.5, 10.5, 29.0], "elements": "O O O O O Si Si O O O O O O O Si O O Si O O O Si Si Si Si O O Si O O O Si O Si O O O O O O O Si O O O Si O Si O O Si Si O O Si O Si O O Si Si O O O Si O Si O O Si O Si O O O O Hf Hf O Hf Hf O O O O O O O O Hf O O Hf Hf O Hf O Hf Hf O O O Hf O Hf Hf O Hf O Hf O O O O Hf O Hf Hf O Hf O Hf O Hf O O O O O O O O O O O O O O O Hf Hf Hf O O O O O O Ti Ti O Te O O Te O Ti O O O Ti Ti O O O O O Ti", "tags": "000100001100000111100001011101001111100100100110101111101101001110011110211212212211111222212122211111211222112122121222111211122212112221212112111111111111111111111111", "positions_angstrom": [[8.595, 2.858, 5.199], [7.49, 2.323, 7.509], [4.572, 2.184, 7.793], [5.649, 5.803, 11.005], [8.938, 7.068, 8.45], [7.246, 3.088, 6.1], [4.482, 1.883, 6.204], [7.182, 4.684, 6.382], [6.836, 1.738, 13.754], [3.174, 10.253, 10.567], [0.291, 10.341, 7.863], [3.583, 8.041, 5.747], [9.866, 8.601, 6.157], [5.073, 6.066, 6.311], [10.054, 2.414, 5.801], [10.027, 4.357, 11.693], [1.927, 4.812, 12.518], [4.309, 3.091, 9.175], [3.253, 2.213, 10.014], [5.875, 2.416, 5.52], [7.478, 7.368, 6.349], [3.532, 6.531, 6.351], [8.811, 2.454, 8.431], [4.836, 7.17, 11.281], [6.568, 6.095, 6.886], [8.731, 3.653, 9.484], [1.785, 8.227, 9.932], [3.432, 1.205, 11.25], [2.935, 6.519, 7.872], [3.742, 4.624, 9.302], [10.207, 0.818, 5.463], [3.209, 9.513, 6.334], [7.35, 3.894, 11.84], [0.604, 8.422, 11.027], [1.744, 7.087, 14.089], [2.441, 1.764, 12.42], [9.0, 1.132, 9.353], [2.65, 5.409, 5.537], [6.499, 6.269, 8.507], [5.669, 3.296, 10.05], [4.184, 0.282, 5.959], [2.167, 3.931, 6.078], [1.243, 5.367, 9.915], [8.343, 9.506, 7.976], [10.048, 2.59, 7.411], [7.696, 6.838, 9.477], [4.976, 1.21, 11.777], [9.527, 10.202, 8.873], [8.295, 5.905, 10.605], [0.786, 3.398, 5.375], [5.741, 4.207, 11.426], [1.303, 8.656, 13.952], [9.976, 9.313, 10.208], [4.426, 8.03, 9.958], [0.785, 5.381, 11.487], [2.064, 4.099, 7.713], [3.161, 8.99, 9.545], [3.219, 1.938, 15.079], [1.741, 9.798, 5.739], [8.607, 4.374, 10.918], [8.673, 8.107, 7.181], [3.147, 9.31, 7.937], [0.25, 6.92, 11.59], [5.79, 8.05, 12.316], [7.243, 8.648, 11.84], [3.262, 2.797, 5.674], [2.335, 5.307, 8.783], [7.328, 8.207, 10.283], [7.181, 10.257, 12.048], [6.042, 0.638, 12.825], [8.329, 8.0, 12.861], [0.245, 10.005, 6.273], [3.793, 2.747, 23.734], [4.966, 2.742, 20.036], [2.731, 9.306, 17.839], [1.352, 2.747, 23.795], [8.443, 0.662, 19.556], [2.501, 4.496, 23.369], [9.001, 7.996, 21.78], [10.203, 4.446, 15.809], [10.413, 6.245, 22.271], [9.042, 9.751, 23.731], [4.911, 6.085, 20.137], [0.906, 5.9, 16.493], [9.983, 4.441, 17.978], [4.449, 9.884, 19.96], [8.883, 9.678, 17.704], [9.041, 2.75, 23.733], [6.6, 2.748, 23.788], [2.5, 0.996, 23.368], [6.281, 0.998, 21.97], [7.681, 2.58, 19.741], [7.747, 4.498, 23.362], [3.541, 4.584, 19.722], [1.352, 9.744, 23.794], [10.414, 2.748, 22.265], [9.004, 1.004, 21.777], [0.412, 9.973, 17.986], [3.486, 1.239, 19.652], [10.013, 9.743, 20.093], [0.806, 3.359, 14.505], [10.285, 3.04, 20.184], [2.5, 7.995, 23.371], [6.846, 0.825, 18.07], [3.107, 0.133, 16.044], [5.162, 6.248, 22.26], [6.277, 4.498, 21.971], [7.748, 7.997, 23.363], [9.148, 5.996, 14.942], [6.146, 2.694, 18.286], [3.753, 0.998, 21.783], [4.617, 4.457, 17.983], [6.601, 6.249, 23.786], [3.794, 9.75, 23.74], [8.916, 7.935, 19.581], [3.752, 8.002, 21.784], [6.878, 9.296, 17.559], [7.75, 0.998, 23.36], [1.029, 0.997, 21.979], [10.416, 9.746, 22.264], [10.114, 6.129, 20.027], [8.752, 4.404, 19.67], [1.741, 3.29, 17.292], [5.163, 2.748, 22.262], [7.231, 8.466, 15.424], [1.623, 0.775, 19.129], [0.169, 7.9, 18.305], [1.027, 4.499, 21.983], [1.354, 6.246, 23.801], [3.796, 6.248, 23.737], [4.528, 7.089, 14.689], [6.601, 9.749, 23.789], [3.501, 6.873, 12.104], [8.478, 3.295, 15.494], [8.998, 4.504, 21.778], [3.75, 4.502, 21.781], [9.042, 6.247, 23.742], [7.368, 9.381, 19.688], [1.029, 7.992, 21.982], [3.547, 3.381, 16.455], [5.162, 9.749, 22.265], [6.29, 6.122, 18.632], [4.098, 1.66, 17.736], [6.278, 7.999, 21.972], [1.222, 0.329, 16.441], [3.24, 4.535, 14.838], [5.225, 10.164, 13.813], [9.892, 1.37, 18.265], [5.447, 8.664, 14.801], [3.212, 6.149, 13.753], [7.238, 4.425, 18.134], [3.623, 8.309, 19.211], [2.56, 9.461, 14.574], [4.793, 3.931, 12.68], [6.834, 3.461, 14.589], [10.362, 8.7, 14.756], [8.833, 7.724, 14.589], [2.371, 2.959, 19.883], [2.27, 5.892, 19.026], [7.617, 6.159, 20.075], [0.651, 6.104, 18.244], [0.802, 2.503, 18.737], [1.035, 9.16, 12.417], [5.222, 7.912, 18.219], [5.761, 2.974, 16.117], [5.066, 9.615, 16.322], [7.692, 7.4, 17.907], [2.342, 3.18, 13.621]]}, "structure_after_r2SCAN": {"cell_angstrom": [10.5, 10.5, 29.0], "elements": "O O O O O Si Si O O O O O O O Si O O Si O O O Si Si Si Si O O Si O O O Si O Si O O O O O O O Si O O O Si O Si O O Si Si O O Si O Si O O Si Si O O O Si O Si O O Si O Si O O O O Hf Hf O Hf Hf O O O O O O O O Hf O O Hf Hf O Hf O Hf Hf O O O Hf O Hf Hf O Hf O Hf O O O O Hf O Hf Hf O Hf O Hf O Hf O O O O O O O O O O O O O O O Hf Hf Hf O O O O O O Ti Ti O Te O O Te O Ti O O O Ti Ti O O O O O Ti", "tags": "000100001100000111100001011101001111100100100110101111101101001110011110211212212211111222212122211111211222112122121222111211122212112221212112111111111111111111111111", "positions_angstrom": [[8.595, 2.858, 5.199], [7.49, 2.323, 7.509], [4.572, 2.184, 7.793], [5.582, 5.795, 10.931], [8.938, 7.068, 8.45], [7.246, 3.088, 6.1], [4.482, 1.883, 6.204], [7.182, 4.684, 6.382], [6.484, 1.704, 13.688], [2.973, 10.227, 10.507], [0.291, 10.341, 7.863], [3.583, 8.041, 5.747], [9.866, 8.601, 6.157], [5.073, 6.066, 6.311], [10.054, 2.414, 5.801], [9.921, 4.29, 11.618], [1.788, 4.676, 12.357], [4.231, 3.071, 9.156], [3.08, 2.207, 9.88], [5.875, 2.416, 5.52], [7.478, 7.368, 6.349], [3.532, 6.531, 6.351], [8.811, 2.454, 8.431], [4.705, 7.111, 11.221], [6.568, 6.095, 6.886], [8.633, 3.679, 9.437], [1.703, 8.149, 9.88], [3.173, 1.201, 11.125], [2.935, 6.519, 7.872], [3.714, 4.625, 9.34], [10.207, 0.818, 5.463], [3.209, 9.513, 6.334], [7.251, 3.889, 11.812], [0.508, 8.345, 10.965], [1.51, 6.847, 13.921], [2.078, 1.702, 12.217], [9.02, 1.141, 9.358], [2.65, 5.409, 5.537], [6.499, 6.269, 8.507], [5.566, 3.236, 10.069], [4.184, 0.282, 5.959], [2.167, 3.931, 6.078], [1.152, 5.33, 9.818], [8.343, 9.506, 7.976], [10.048, 2.59, 7.411], [7.677, 6.856, 9.468], [4.685, 1.276, 11.715], [9.527, 10.202, 8.873], [8.221, 5.912, 10.611], [0.786, 3.398, 5.375], [5.658, 4.216, 11.385], [1.058, 8.413, 13.885], [9.917, 9.288, 10.183], [4.354, 8.044, 9.939], [0.657, 5.315, 11.366], [2.064, 4.099, 7.713], [3.064, 8.953, 9.514], [2.702, 1.788, 14.895], [1.741, 9.798, 5.739], [8.493, 4.363, 10.881], [8.673, 8.107, 7.181], [3.147, 9.31, 7.937], [0.118, 6.843, 11.487], [5.631, 7.984, 12.296], [7.053, 8.658, 11.79], [3.262, 2.797, 5.674], [2.335, 5.307, 8.783], [7.228, 8.215, 10.246], [6.886, 10.259, 11.964], [5.722, 0.615, 12.733], [8.185, 8.047, 12.772], [0.245, 10.005, 6.273], [3.172, 2.606, 23.499], [4.373, 2.589, 19.81], [2.227, 9.189, 17.646], [0.731, 2.605, 23.56], [7.905, 0.542, 19.323], [1.88, 4.355, 23.134], [8.38, 7.854, 21.545], [9.741, 4.313, 15.624], [9.792, 6.104, 22.035], [8.421, 9.61, 23.496], [4.326, 5.949, 19.904], [0.452, 5.768, 16.312], [9.441, 4.352, 17.765], [3.886, 9.736, 19.758], [8.365, 9.546, 17.408], [8.42, 2.609, 23.498], [5.979, 2.607, 23.552], [1.879, 0.854, 23.133], [5.66, 0.857, 21.734], [7.111, 2.452, 19.527], [7.126, 4.356, 23.127], [2.976, 4.435, 19.5], [0.73, 9.603, 23.558], [9.793, 2.606, 22.029], [8.383, 0.863, 21.542], [-0.133, 9.839, 17.701], [2.904, 1.087, 19.44], [9.448, 9.609, 19.852], [0.298, 3.255, 14.264], [9.684, 2.878, 19.94], [1.879, 7.853, 23.135], [6.316, 0.693, 17.856], [2.668, 0.002, 15.922], [4.541, 6.107, 22.025], [5.656, 4.357, 21.736], [7.127, 7.856, 23.127], [8.704, 5.892, 14.77], [5.608, 2.546, 18.082], [3.132, 0.857, 21.548], [4.053, 4.305, 17.772], [5.98, 6.107, 23.551], [3.173, 9.609, 23.505], [8.356, 7.798, 19.358], [3.131, 7.861, 21.548], [6.377, 9.173, 17.31], [7.129, 0.857, 23.125], [0.408, 0.856, 21.744], [9.795, 9.604, 22.029], [9.531, 5.998, 19.816], [8.183, 4.279, 19.436], [1.154, 3.146, 17.021], [4.542, 2.606, 22.026], [6.814, 8.391, 15.206], [1.055, 0.642, 18.882], [-0.379, 7.77, 18.084], [0.406, 4.357, 21.748], [0.732, 6.104, 23.566], [3.175, 6.107, 23.502], [4.271, 6.89, 14.528], [5.98, 9.607, 23.553], [3.334, 6.751, 11.946], [8.031, 3.178, 15.417], [8.377, 4.362, 21.543], [3.128, 4.36, 21.545], [8.421, 6.106, 23.507], [6.842, 9.254, 19.436], [0.408, 7.851, 21.746], [3.022, 3.222, 16.279], [4.541, 9.607, 22.03], [5.738, 5.997, 18.416], [3.546, 1.483, 17.516], [5.657, 7.858, 21.736], [0.751, 0.172, 16.185], [2.84, 4.34, 14.659], [4.852, 10.11, 13.632], [9.343, 1.228, 18.01], [5.041, 8.558, 14.572], [3.005, 5.938, 13.564], [6.679, 4.296, 17.922], [3.089, 8.163, 18.994], [2.326, 9.185, 14.524], [4.728, 4.014, 12.671], [6.398, 3.42, 14.504], [10.132, 8.454, 14.718], [8.501, 7.645, 14.509], [1.79, 2.814, 19.635], [1.7, 5.749, 18.862], [7.037, 6.033, 19.862], [0.109, 5.983, 18.04], [0.238, 2.371, 18.5], [0.863, 9.038, 12.39], [4.681, 7.794, 18.021], [5.251, 2.834, 15.937], [4.638, 9.483, 16.114], [7.157, 7.256, 17.683], [1.863, 3.023, 13.488]]}, "run_times": ["melt and quench of 2 cells with the learned potential PET-MAD, 64 runs (168 atoms): 2,744 to 5,994 s each on 4 vCPUs (AMD EPYC, Intel Xeon).", "r²SCAN relaxation, 128 runs (168 atoms): 97 to 1,153 s each on 16 vCPUs (AMD EPYC, Intel Xeon).", "HSE06 single point, 4 runs (168 atoms): 422 to 689 s each on 16 vCPUs (AMD EPYC, Intel Xeon)."]}